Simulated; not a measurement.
{"formula": "PdS2", "space_group": "Pbca", "property": "the paramagnet's gap, local moments and mass enhancement, from its d electrons' repulsion", "method": {"name": "DFT+DMFT, starting from the crystal as relaxed in r²SCAN+rVV10", "program": "w2dynamics 1.1.5; Quantum ESPRESSO 7.5; TRIQS 4.0.2", "settings": {"double_counting": "fixed", "bands": "pbesol", "kelvin": 600, "anion_u": true}, "run_in": "PBEsol+DMFT at 600 K with a fixed double counting", "by_quantity": ["band gap: PBEsol+DMFT at 600 K with a fixed double counting, paramagnetic"], "in_general": "Dynamical mean-field theory solves open d shells' density–density repulsion by quantum Monte Carlo, without magnetic order, spin–orbit coupling or correlations between atoms. It starts from DFT, with a fixed U lowering anions' p levels. U is from linear response (±0.5 eV), and J 70% of the atom's. Gaps are mostly within 1 eV of measurement (Fe₂O₃'s is nearly doubled), γ within about threefold. Some Mott insulators stay metallic. This calculation starts from PBEsol's bands. In our tests its gaps on r²SCAN's and PBEsol's bands differed by up to about 0.8 eV, either way. On r²SCAN's its γ was lower in 9 of 10 metals, typically by 15%, and so further below measurement in 8. On r²SCAN's bands over a third of the high-spin oxides of Mn, Fe and Co didn't settle, and so got no values. On PBEsol's, the fluoride MnF₂'s gap is 2 to 4 eV too narrow. Quantum ESPRESSO gives the bands and U. TRIQS gives the orbitals and lattice sums, and w2dynamics the Monte Carlo, which TRIQS repeats. Our own scripts run the loop, fit the self-energy, and derive gaps, masses and γ.", "caveats": ["A broad band may give none, though it holds many states. The gap is found from a self-energy that is continued from imaginary frequencies, so gaps that differ by under about 0.4 eV may differ only by noise.", "Hund's coupling, the double counting and the use of a U on anions were chosen here to suit measured gaps, masses and heat capacities, perhaps including this crystal's."]}, "notes": ["DFT+DMFT of the paramagnet at 600 K, by w2dynamics and TRIQS on Quantum ESPRESSO's PBEsol bands without spin. The p levels are lowered by a fixed U, from linear response in other compounds: 3 eV on S. The d shells have U from linear response and J at 70% of the free atom's: 5.5 and 0.70 eV for Pd. The double counting is fixed at the bands' own d counts, which holds the shells near those, in place of the density's feedback."], "structure": {"cell": {"a": 5.479, "b": 5.562, "c": 7.512}, "sites": [["Pd", "4a", 0, 0, 0], ["S", "8c", 0.1049, 0.1104, 0.4175]], "relaxed_in": "r²SCAN+rVV10", "starting_structure": "a measured one from the Crystallography Open Database"}, "values": {"paramagnet's_state_by_DMFT_(insulator_semimetal_bad_metal_damped_metal_or_Fermi_liquid)": "insulator", "paramagnet's_gap_by_DMFT_in_eV": 0.2, "magnetic_ions'_share_of_the_states_at_the_poorer_edge_of_the_gap_by_DMFT_taken_as_0_if_there_is_no_gap_or_a_wide_band_sets_it_in_%": 0, "mass_enhancement_by_DMFT": null, "electronic_heat_capacity_coefficient_γ_by_DMFT_per_formula_unit_in_mJ/(mol_K²)": null, "paramagnet's_largest_lasting_local_moment_along_one_axis_by_DMFT_in_μB": 0.0, "largest_instantaneous_local_moment_along_one_axis_by_DMFT_in_μB": 0.83}, "notes_on_the_results": {"notes": ["The paramagnet is an insulator, with a gap of 0.2 eV, where the bands have a gap of 0.1 eV. In their nearest 0.5 eV, the main bodies of states are 35% Pd d on the filled side and 39% Pd d on the empty one. They begin 0.2 eV further apart than the gap's edges, so the few states that set it may be of another kind.", "Pd's d shell holds 9.16 electrons with its share of the bonds (9.08 in the bands), and that number fluctuates by ±0.66. Electrons in each orbital, lowest level first (x and y lie about along the site's four shortest bonds): dxy 1.94; dyz 1.97; dxz 1.97; dz² 1.97; dx²−y² 1.31.", "Pd's moment is 0.83 μB at any instant, as a root mean square along one axis, and 0.03 μB of that lasts rather than being screened. Its d states peak at about −2.9 and +0.7 eV from the middle of the gap. Peaks that lie over 1 eV away are rough, and may merge. A broad band may give none, though it holds many states. The gap is found from a self-energy that is continued from imaginary frequencies, so gaps that differ by under about 0.4 eV may differ only by noise."], "on_the_method": {"caveats": ["In their nearest 0.5 eV, the main bodies of states are 35% Pd d on the filled side and 39% Pd d on the empty one. They begin 0.2 eV further apart than the gap's edges, so the few states that set it may be of another kind."]}}, "run_times": {"this_calculation": ["Quantum ESPRESSO, DFPT@PBEsol linear-response Hubbard U with its ground state (12 atoms, 1 perturbed atom, coarse k- and q-meshes): 9.2 min on 16 vCPUs (AMD EPYC)."]}}